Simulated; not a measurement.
{"formula": "Ca2AgZnN", "space_group": "P2_1/m", "property": "orbital make-up of the electronic states", "method": {"name": "r²SCAN, with Löwdin's projections of the states", "program": "our DFT code", "known_error": "In our tests on 61 crystals, our DFT code and VASP agreed within 0.05 eV on a centre and 1 point on a share nine times in ten, but another choice of orbitals often changes a share by 10 to 60% of itself, and typically moves a centre by 0.1 eV, or by 0.3 for an early metal's d and 0.7 for a metal's p."}, "notes": ["Our DFT code projects the states on free atoms' orbitals, made orthogonal by Löwdin's method, and our own script averages over energy, so counts and shares are approximate.", "A shell's centre is the mean energy of the middle 80% of its filled states, over all its element's atoms, and its marks are the means around their 10% and 90% points. Its count includes its share of the bonds, so a formally empty shell has one too.", "What a shell has below the lowest energy that is counted, as in the 2s bands of N, O and F, is left out, so its count can be short.", "In our tests against measurement (in arXiv:1505.05245 and arXiv:2007.11150), r²SCAN put the d states of Zn and Cd 1.6 to 3.2 eV too high.", "Energies are from the Fermi level, and states are counted down to −12 eV, or −17 for Zn 3d. A shell may have gaps between its marks, so its centre is a mean and needn't be a level. Weight in a distant band can pull a mark far out, and the centre too.", "Densities of states are of both spins, and are converged to about 5%, except beside narrow peaks and in dips. Those at the Fermi level are averaged over about 0.1 eV, so beside a steep edge they take in its tail.", "The empty d shell of Ca is projected on for the shares, and not for the counts.", "The d shell of Ca is wide enough to take in part of the neighbours' states, so its weight at the Fermi level can be too high."], "caution": "Some of these results are doubtful; see the notes after them.", "structure": {"cell": {"a": 7.668, "b": 3.566, "c": 7.973, "beta": 115.05}, "sites": [["Ca", "2e", 0.1299, 0.25, 0.3781], ["Ca", "2e", 0.1906, 0.25, 0.0025], ["Ag", "2e", 0.6544, 0.25, 0.2744], ["Zn", "2e", 0.5672, 0.25, 0.637], ["N", "2e", 0.8464, 0.25, 0.809]], "relaxed_in": "r²SCAN", "starting_structure": "a calculated one from the Alexandria database"}, "values": {"filled_shells": {"Ag 4d": {"electrons_per_atom": 9.9, "centre_eV": -4.92, "lower_mark_eV": -5.3, "upper_mark_eV": -4.6}, "Zn 3d": {"electrons_per_atom": 10.0, "centre_eV": -7.44, "lower_mark_eV": -7.7, "upper_mark_eV": -7.1}, "N 2p": {"electrons_per_atom": 4.9, "centre_eV": -2.49, "lower_mark_eV": -4.2, "upper_mark_eV": -1.6}}, "states_at_the_fermi_level_per_eV_per_atom": 0.33, "mean_states_per_eV_per_atom_in_ranges_from_the_fermi_level": {"−1.5 to 0 eV": 0.24, "−0.3 to 0 eV": 0.3, "0 to 0.3 eV": 0.32, "0 to 1.5 eV": 0.27}, "shares_at_the_fermi_level_percent": {"Ca 3d": 33, "N 2p": 9, "Ag 4d": 1, "the rest": 57}, "states_at_the_fermi_level_per_eV_per_atom_of_its_element": {"Ca 3d": 0.27, "Ag 4d": 0.016, "Zn 3d": 0.006, "N 2p": 0.15}}, "ground_state": {"method": "r²SCAN", "program": "our DFT code", "energy_above_hull_meV_per_atom": 50, "magnetic_order": "none"}, "notes_on_the_results": {"notes": ["Within 1.5 eV of the Fermi level the density of states, per eV and atom and averaged over about 0.1 eV, is highest (0.43) at +0.45 eV. It stays above half of that from −0.58 to +0.78 eV. Within 1.5 eV of the Fermi level it is lowest (0.11) at +1.05 eV.", "The rest of the states lies in shells that aren't named, such as most elements' outer s, or in no orbital, as between the atoms. At the Fermi level it is so large that the named shells are a poor description. Most metals' empty p shells aren't projected on, so their neighbours' counts and shares take in part of that weight."]}, "run_times": {"this_property": ["Our DFT code, r²SCAN single point with density of states, 2 runs (10 atoms, 250 k-points, 1,620-point k-mesh for the density of states): 29 to 42 s each on 16 vCPUs (AMD EPYC).", "Of these, the runs added for the analysis of the shells (methods run: r²SCAN) used 7.7 vCPU-minutes.", "Of these, the runs added for the analysis of the Fermi level (methods run: r²SCAN) used 11 vCPU-minutes.", "A calculation may also rest on runs that weren't added for it."]}}